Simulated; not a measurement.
{"formula": "Ba2CaAs2", "space_group": "P2_1/c", "property": "spin–orbit splittings at the band edges", "method": {"name": "r²SCAN with spin–orbit coupling", "program": "dft", "known_error": "In our tests on 11 semiconductors with no atom heavier than tellurium, r²SCAN's split-off energies were typically 5% under the measured ones (in Carrier and Wei, arXiv:cond-mat/0403409), while its gaps are usually too narrow, and its spin splittings have had only one test against measurement (Sakano et al., arXiv:1205.3005)."}, "notes": ["The bands, and so the gap, were made self-consistent with spin–orbit coupling, with no atom moved.", "The crystal has an inversion, which with time reversal keeps every level twofold, so no band's spins are split.", "Coordinates of k are in the reciprocal axes of the conventional cell.", "The remaining notes are on the crystal's structure and ground state.", "The gap in r²SCAN+rVV10 is typically 20 to 30% too narrow, by our tests."], "structure": {"cell": {"a": 10.068, "b": 8.456, "c": 8.332, "beta": 97.47}, "sites": [["Ba", "4e", 0.0739, 0.2269, 0.0325], ["Ba", "4e", 0.3236, 0.6628, 0.9488], ["Ca", "4e", 0.376, 0.0947, 0.8499], ["As", "4e", 0.127, 0.563, 0.2397], ["As", "4e", 0.4034, 0.1077, 0.2012]], "relaxed_in": "r²SCAN+rVV10", "starting_structure": "a calculated one from the Alexandria database"}, "values": {"r²SCAN_gap_without_the_coupling_eV": 1.77, "r²SCAN_gap_with_the_coupling_eV": 1.77, "valence_top_at": "Γ", "conduction_bottom_at": "near k = (0, 0.21, 0)", "valence_spin_splitting_meV": 0, "valence_spin_splitting_coefficient_α_eV_Å": 0, "conduction_spin_splitting_meV": 0, "conduction_spin_splitting_coefficient_α_eV_Å": 0}, "ground_state": {"method": "r²SCAN+rVV10", "program": "dft", "energy_above_hull_meV_per_atom": 4, "magnetic_order": "none"}, "notes_on_the_results": {"notes": ["Without the coupling, neither edge is a threefold level that lies clear of the other bands, so no split-off energy is given."]}, "run_times": {"this_property": ["r²SCAN single point (20 atoms, 18 k-points): 22 s on 4 vCPUs (AMD EPYC).", "r²SCAN single point (20 atoms, 60 k-points): 18 s on 16 vCPUs (AMD EPYC).", "r²SCAN single point with band energies, 3 runs (20 atoms, 18 k-points): from 12 s (bands at 14 k-points) to 18 s (bands at 44 k-points) on 16 vCPUs (AMD EPYC), summing to 43 s.", "r²SCAN+SOC single point with band energies (20 atoms, 18 k-points, with a search for the band edges over many further k-points): 70 s on 16 vCPUs (AMD EPYC).", "Together these used 36 vCPU-minutes."]}}